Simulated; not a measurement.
{"formula": "InGa7N8", "space_group": "Cm", "property": "point defect", "of": {"defect": "V on Ga's site", "site": ["Ga", "4b", 0.2498, 0.2524, 0.5026]}, "method": {"name": "HSE06 supercell at one k-point, with the atoms held where r²SCAN left them after a search in PBEsol, and corrected for its size", "program": "VASP 6.6.1, with our DFT code for the band gap and the permittivities, and pydefect 0.10.1 for the correction", "known_error": "Twelve levels of V to Ni in five semiconductors, none an oxide or halide, lay 0.2 eV too near the valence band on average and up to 0.75."}, "notes": ["Only the nearest neighbours are listed, so longer bonds may be left out.", "The remaining notes are on the crystal's structure and ground state.", "The gap in r²SCAN is typically 20 to 30% too narrow, by our tests."], "caution": "Some of these results are doubtful; see the notes after them.", "values": {"host_band_gap_eV": 2.69, "stable_charges": [2, 1, 0], "further_charges_may_be_stable": true, "transition_levels": [{"charges": "+2/+1", "above_valence_band_eV": 0.89, "below_conduction_band_eV": 1.8}, {"charges": "+1/0", "above_valence_band_eV": 1.79, "below_conduction_band_eV": 0.9}]}, "structure": {"cell": {"a": 10.509, "b": 6.455, "c": 7.669, "beta": 133.15}, "sites": [["In", "2a", 0, 0, 0], ["Ga", "2a", 0.0865, 0, 0.6668], ["Ga", "2a", 0.501, 0, 0.0054], ["Ga", "2a", 0.578, 0, 0.6665], ["Ga", "4b", 0.2498, 0.2524, 0.5026], ["Ga", "4b", 0.3363, 0.2496, 0.1729], ["N", "2a", 0.2018, 0, 0.0009], ["N", "2a", 0.2747, 0, 0.6686], ["N", "2a", 0.69, 0, 0.0039], ["N", "2a", 0.7544, 0, 0.6489], ["N", "4b", 0.0246, 0.2636, 0.1807], ["N", "4b", 0.4376, 0.2522, 0.5038]], "relaxed_in": "r²SCAN", "starting_structure": "an ordered model of a disordered alloy, made by putting other elements into a structure from the Materials Project or the Crystallography Open Database and relaxing it with the learned potential PET-OMat"}, "ground_state": {"method": "r²SCAN", "program": "our DFT code", "energy_above_hull_meV_per_atom": 30, "magnetic_order": "none"}, "notes_on_the_results": {"notes": ["Charges from +2 to 0 were calculated, in a supercell of 64 atoms whose images lie 10.0 Å apart. There, at one mean-value k-point, away from Γ, VASP relaxed 14 defect structures with PBEsol, and then, with r²SCAN, the best at each charge that the defect held. A relaxation stops, often at its first step in the second functional, once it is predicted to gain under 4 meV more in the first or 8 meV in the second, and that gain is counted. One that runs out of steps may have up to 50 meV left. The size correction (after Kumagai and Oba) uses a static permittivity of 10.0 to 11.0 by axis. Of three sites it is on the one that is lowest at a charge of +2, by 0.11 and 0.29 eV in PBEsol. Its other charges were started only there, and on another site its levels may differ. Of the five sites that Ga has, only three were calculated.", "VASP then ran HSE06 on three of the defect's structures and on the perfect cell, with the atoms held. Those are the states that were stable in r²SCAN or might become so, and the hybrid hasn't tested any other charge. The valence-band top is the perfect cell's highest level, moved by r²SCAN's step from its k-point to the true top, and the gap of 2.7 eV is HSE06's by our DFT code.", "As the Fermi level rises through the gap, the defect's charge goes from +2 to +1, then 0. (+2/+1) lies 0.89 eV above the valence-band top and 1.80 eV below the conduction-band bottom. (+1/0) lies 1.79 eV above the valence-band top and 0.90 eV below the conduction-band bottom. No negative state was found to be stable in the gap.", "Counting from the valence-band top, the study from r²SCAN's energies, in the same gap, has (+2/+1) at 1.31 eV; (+1/0) at 2.11 eV.", "At a charge of +2, it has 4 N at 1.82 to 1.87 Å, where Ga had 4 N at 1.93 to 1.97 Å. At a charge of +1, with one unpaired electron and 87% of the atoms' spin on one V, it has 4 N at 1.88 to 1.94 Å, where Ga had 4 N at 1.93 to 1.97 Å. At a charge of 0, with two unpaired electrons and 92% of the atoms' spin on one V, it has 4 N at 1.95 to 2.03 Å, where Ga had 4 N at 1.93 to 1.97 Å.", "At a charge of 0 at least one starting structure didn't settle, or rearranged the whole cell, and is left out. Where V has a partly filled d or f shell, its levels are less sure, since its structures and spins are r²SCAN's, and a hybrid too can misplace such a shell. No run was made at a negative charge, since the search stops where PBEsol shows no level of the defect's own for more electrons, so such a state isn't ruled out.", "HSE06 often makes so wide a gap too narrow, by a few tenths of an eV or, in the widest, by over 2 eV, so levels may lie further from one edge or both than is given, and one just inside the true gap may be missed."]}, "run_times": {"this_property": ["Our DFT code, r²SCAN single point (16 atoms, 45 k-points): 10 s on 4 vCPUs (AMD EPYC).", "Our DFT code, HSE06 single point (16 atoms, 45 k-points): 62 s on 16 vCPUs (AMD EPYC).", "Our DFT code, r²SCAN single point with band energies (16 atoms, 100 k-points, bands at 4 k-points): 15 s on 4 vCPUs (AMD EPYC).", "Our DFT code, r²SCAN DFPT Γ-point phonons, permittivity and Born charges with their ground state (16 atoms, 96 k-points, 336-point k-mesh for the density and further k-points of its own for the field's response): 2.1 min on 16 vCPUs (AMD EPYC).", "pydefect, finite-size charge corrections, 11 runs: 1 to 3 s each on 4 vCPUs, summing to 22 s.", "Its runs, timed or not, include those on the perfect crystal, and the semilocal search for the defect's structures."]}}